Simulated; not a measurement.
{"formula": "Rb2TbYO4", "space_group": "P-3m1", "property": "point defect", "of": {"defect": "Rb on Tb's site"}, "method": {"name": "r²SCAN supercell at one k-point, searched from several starting structures in PBEsol, relaxed in VASP, given its energies by single points in our DFT code, corrected for its size, and set against HSE06's band edges", "program": "VASP 6.6.1 for the supercells' structures, with our DFT code for their energies, our DFT code for the band edges and the permittivity, and pydefect 0.10.1 for the correction", "known_error": "This sort of defect wasn't checked systematically, but donors' levels deeper than 0.1 eV were 0.4 eV from measured ones on average, and anion vacancies' 0.6 eV, and localised holes were up to 0.8 eV too deep; formation energies were 0.5 eV off for Schottky and Frenkel pairs, nearly all in halides, and a like calculation of neutral oxygen vacancies was 0.8 eV off. All those tests but the oxygen vacancies' had VASP's energies for the supercells, and not our DFT code's. The cells weren't relaxed again in our DFT code, which would usually change the energies only slightly. A capture's relaxation and emission peak are more sensitive to that."}, "notes": ["Charges from +2 to −2 were calculated, in a supercell of 72 atoms whose images lie 10.5 Å apart. There, at one mean-value k-point, away from Γ, VASP relaxed 15 defect structures with PBEsol, and then, with r²SCAN, the best at each charge that the defect held. A relaxation stops, often at its first step in the second functional, once it is predicted to gain under 4 meV more in the first or 8 meV in the second, and that gain is counted. One that runs out of steps may have up to 50 meV left. The size correction (after Kumagai and Oba) uses a static permittivity of 9.9 to 15.9 by axis.", "Aligned by the mean electrostatic potential, HSE06's valence-band top lies 0.73 eV below r²SCAN's, and its conduction-band bottom 0.26 eV above r²SCAN's, whose gap is 4.32 eV with the supercell's settings. The 4f electrons of Tb are held in the core, so any band edge, level or trapping that they would bring is left out. Unless it is said below, a deep level stays put while those edges move, so its depth changes by that edge's shift.", "The competing phases have Tb only as trivalent, so a real phase with another valence could raise the defect's least cost.", "A real Tb ion may take a hole itself, and turn tetravalent, so a state or level that has holes on other atoms may not be real.", "The remaining notes are on the crystal's structure and ground state.", "Tb is calculated as trivalent, with its 4f electrons held in the core, so their moment and levels are left out. Its PAW file is pslibrary's, regenerated with an added f projector that was set by agreement with VASP.", "Tb's filled 4f level can really lie above the anions' bands, and narrow the gap greatly.", "The gap in r²SCAN is usually too narrow, unless a real 4f level lies inside it."], "caution": "Some of these results are doubtful; see the notes after them.", "structure": {"cell": {"a": 3.489, "c": 13.017}, "sites": [["Rb", "2d", "1/3", "2/3", 0.2505], ["Tb", "1a", 0, 0, 0], ["Y", "1b", 0, 0, 0.5], ["O", "2d", "1/3", "2/3", 0.5877], ["O", "2d", "1/3", "2/3", 0.9112]], "relaxed_in": "r²SCAN", "starting_structure": "a calculated one from the Open Quantum Materials Database"}, "values": {"host_band_gap_eV": 5.31, "stable_charges": [0, -1, -2], "further_charges_may_be_stable": true, "transition_levels": [{"charges": "0/-1", "above_valence_band_eV": null, "below_conduction_band_eV": null}, {"charges": "-1/-2", "above_valence_band_eV": 1.9, "below_conduction_band_eV": 3.4, "kind": "hole localised at the defect"}], "formation_energy_with_fermi_level_at_valence_band_top_eV": {"0": null, "-1": 3.81, "-2": 5.71}, "formation_energy_with_fermi_level_in_mid_gap_eV": 0.4, "growth_for_these_energies": {"favours_the_defect": "most", "chemical_potentials_from_elements_at_0_K_eV": {"Rb": -0.93, "Tb": -8.24}, "in_equilibrium_with": ["solid RbYO₂ from the Materials Project", "solid Rb₂O₂ from the Materials Project"]}, "opposite_growth": {"chemical_potentials_from_elements_at_0_K_eV": {"Rb": 0.0, "Tb": -3.28}, "in_equilibrium_with": ["elemental Rb", "solid RbYO₂ from the Materials Project", "solid Tb₁₁Y₅O₂₄ (structure by analogy)"], "adds_to_formation_energy_eV": 4.04}, "unpaired_electrons_outside_4f_shells": {"-1": 1, "-2": 0}, "capture_of_a_carrier": {"charge_before": -1, "captures": "electron", "zero_phonon_line_eV": 3.4, "relaxation_energy_eV": 0.91, "mean_phonon_energy_meV": 36, "huang_rhys_factor": 24.9, "classical_barrier_to_nonradiative_capture_eV": 1.72, "emission_peak_if_radiative_eV": 2.5, "emission_width_at_300_K_eV": 0.55}}, "ground_state": {"method": "r²SCAN", "program": "our DFT code", "energy_above_hull_meV_per_atom": 0, "magnetic_order_without_4f_moments": "none"}, "notes_on_the_results": {"notes": ["The formation energies and levels are from single points in our DFT code with r²SCAN, at the same k-point, on the structures that VASP relaxed: the perfect cell's and the defect's at charges of +2, 0, −1 and −2, and also as the trapped hole distorts it. The elements' energies are our DFT code's too, as the chemical potentials are. The structures, the spins, the orbitals that decide which states count, the band masses and the relaxation that follows a capture are VASP's. So are r²SCAN's own gap and band edges above, and the energy by which the perfect crystal traps a carrier, which therefore compares only roughly with the energies here. Any other structure's energy is VASP's, plus the two codes' difference at the nearest of those charges. Our DFT code holds the 4f electrons of Tb in the core too, with an f projector that was set by agreement with VASP.", "The level (0/−1) isn't given: a further hole may well be held like the one before it, but this method can't show how deeply. At the level (−1/−2) the hole is localised on a single O (one with 4 Rb and 2 Tb neighbours). Its energy is taken from the orbital that it empties, in the distorted cell with that orbital filled, since r²SCAN would spread it out, and moves with the valence-band top from r²SCAN to HSE06. It isn't known whether the defect can turn positive.", "At a charge of −2, it has 6 O at 2.68 Å, where Tb had 6 O at 2.32 Å. At a charge of −1 the defect has the localised hole. 70% of its orbital is on one O, with 10% on one Rb nearby. The O's 2 bonds to Tb, of 2.27 Å, lengthen by 0.19 Å, and its 4 bonds to Rb, of 2.65 to 2.90 Å, change by between −0.09 and +0.03 Å.", "At a charge of −1 the defect can capture an electron from the conduction-band bottom, which frees 3.40 eV. The atoms then move, by 3.5 amu^½ Å in mass-weighted distance, and give 0.91 eV to phonons, so the emission peaks at 2.50 eV. Of that relaxation, 0.34 eV is the correction for the cell's size, mostly for the ions' polarisation beyond it. The motion and its forces are only those within the cell. By the forces that set off that motion, the phonons' mean energy is 36 meV, and so the Huang–Rhys factor is 25. That makes the band 0.43 eV wide at half its height in the cold, and 0.55 eV at 300 K. The two states' parabolas cross 1.7 eV up, which is the classical barrier to capture without light. Any error in HSE06's gap passes into these energies. Stiff modes rule the phonons' mean energy, so the Huang–Rhys factor is a lower bound. In our tests in GaN, this method's emission peaks were 0.15 to 0.9 eV too low.", "These further numbers aren't settled. States at a charge of +1 and 0 aren't counted, since this method can't put a further, loosely held hole on the same footing as the trapped first one. If they are counted, then by r²SCAN's own states, at +2, +1, 0, −1 and −2, without the trapped one, (+1/0) lies 0.74 eV above the valence-band top, and (0/−1) lies 1.09 eV above the valence-band top.", "By this method a hole also traps itself in the perfect crystal, by 0.50 eV, so no more than the rest of its depth binds it to the defect.", "These numbers aren't settled, and are only for information. With the Fermi level at the valence-band top, the formation energy came out at 3.63 eV or less at a charge of 0. A bound isn't a run's energy, but that of the next charge with a weakly bound carrier added.", "O₂ is taken as no richer than at 1000 K and 1 bar, and all else is at 0 K. With the Fermi level less than 2.45 eV below the conduction-band bottom its energy is below zero, so it would form until it had pushed the Fermi level back. The supercell's shape and volume were held, and the strain around this Rb reaches its images, so the formation energies may be too high or too low.", "Only the nearest neighbours are listed, so longer bonds may be left out. HSE06 often makes so wide a gap too narrow, by a few tenths of an eV or, in the widest, by over 2 eV, so levels may lie further from one edge or both than is given, and one just inside the true gap may be missed. The edges' error also passes into the formation energies of charged states, and of those with a shallow or localised carrier."]}, "run_times": {"this_property": ["Our DFT code, r²SCAN single point (8 atoms, 98 k-points): 7 s on 4 vCPUs (Intel Xeon).", "Our DFT code, HSE06 single point with band energies (8 atoms, 54 k-points, bands at 2 k-points): 17 s on 16 vCPUs (AMD EPYC).", "Our DFT code, r²SCAN single point with band energies (8 atoms, 225 k-points, bands at 4 k-points): 11 s on 4 vCPUs (Intel Xeon).", "Our DFT code, r²SCAN DFPT Γ-point phonons, permittivity and Born charges with their ground state (8 atoms, 98 k-points, 128-point k-mesh for the field's response in a reduced basis, 576-point k-mesh for the sum of the electric susceptibility): 57 s on 16 vCPUs (AMD EPYC).", "pydefect, finite-size charge corrections, 20 runs: 2 to 6 s each on 4 vCPUs (AMD EPYC), summing to 54 s.", "Our DFT code, r²SCAN single point, 7 runs (72 atoms, 1 k-point): from 8 s to 47 s (spin-polarised, charged cell) on 16 vCPUs (Intel Xeon), summing to 3.2 min.", "Our DFT code, r²SCAN single point with band energies (8 atoms, 225 k-points, bands at 19 k-points): 6 s on 16 vCPUs (Intel Xeon).", "Its runs, timed or not, include those on the perfect crystal, and any on an element, but not those behind its hull of competing phases."]}}